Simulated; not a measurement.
{"formula": "LaPd2Al", "space_group": "Pnma", "property": "orbital make-up of the electronic states", "method": {"name": "r²SCAN, with Löwdin's projections of the states", "program": "our DFT code", "known_error": "In our tests on 61 crystals, our DFT code and VASP agreed within 0.05 eV on a centre and 1 point on a share nine times in ten, but another choice of orbitals often changes a share by 10 to 60% of itself, and typically moves a centre by 0.1 eV, or by 0.3 for an early metal's d and 0.7 for a metal's p."}, "notes": ["Our DFT code projects the states on free atoms' orbitals, made orthogonal by Löwdin's method, and our own script averages over energy, so counts and shares are approximate.", "A shell's centre is the mean energy of the middle 80% of its filled states, over all its element's atoms, and its marks are the means around their 10% and 90% points. Its count includes its share of the bonds, so a formally empty shell has one too.", "Energies are from the Fermi level, and states are counted down to −12 eV, or −17 for La 5d and Al 3p. A shell may have gaps between its marks, so its centre is a mean and needn't be a level. Weight in a distant band can pull a mark far out, and the centre too.", "Densities of states are of both spins, and are converged to about 5%, except beside narrow peaks and in dips. Those at the Fermi level are averaged over about 0.1 eV, so beside a steep edge they take in its tail.", "The rest of the states lies in shells that aren't named, such as most elements' outer s, or in no orbital, as between the atoms. Most metals' empty p shells aren't projected on, so their neighbours' counts and shares take in part of that weight.", "The d shell of La is wide enough to take in part of the neighbours' states, so its weight in the filled states and at the Fermi level can be too high.", "The f shell of La is empty in the free atom, so its count is mixed in from other states, and its weight in the filled states and at the Fermi level depends much on the projection."], "values": {"filled_shells": {"La 5d": {"electrons_per_atom": 2.1, "centre_eV": -2.56, "lower_mark_eV": -5.4, "upper_mark_eV": -0.4}, "La 4f": {"electrons_per_atom": 0.2, "centre_eV": -2.18, "lower_mark_eV": -4.2, "upper_mark_eV": -0.3}, "Pd 4d": {"electrons_per_atom": 9.3, "centre_eV": -3.36, "lower_mark_eV": -4.6, "upper_mark_eV": -2.2}, "Al 3p": {"electrons_per_atom": 2.1, "centre_eV": -2.63, "lower_mark_eV": -4.9, "upper_mark_eV": -0.4}}, "states_at_the_fermi_level_per_eV_per_atom": 0.47, "mean_states_per_eV_per_atom_in_ranges_from_the_fermi_level": {"−1.5 to 0 eV": 0.43, "−0.3 to 0 eV": 0.47, "0 to 0.3 eV": 0.55, "0 to 1.5 eV": 0.55}, "shares_at_the_fermi_level_percent": {"Al 3p": 34, "La 5d": 30, "Pd 4d": 16, "La 4f": 4, "the rest": 16}, "states_at_the_fermi_level_per_eV_per_atom_of_its_element": {"La 5d": 0.56, "La 4f": 0.073, "Pd 4d": 0.15, "Al 3p": 0.63}}, "structure": {"cell": {"a": 7.611, "b": 6.99, "c": 6.025}, "sites": [["La", "4c", 0.0325, 0.25, 0.1585], ["Pd", "8d", 0.1735, 0.0528, 0.5872], ["Al", "4c", 0.3774, 0.25, 0.8423]], "relaxed_in": "r²SCAN", "starting_structure": "a calculated one from the Alexandria database"}, "ground_state": {"method": "r²SCAN", "program": "our DFT code", "energy_above_hull_meV_per_atom": 0, "magnetic_order": "none"}, "notes_on_the_results": {"notes": ["Within 1.5 eV of the Fermi level the density of states, per eV and atom and averaged over about 0.1 eV, is highest (0.69) at +1.40 eV. Within 1.5 eV of the Fermi level it is lowest (0.22) at −1.05 eV."]}, "run_times": {"this_property": ["Our DFT code, r²SCAN single point with density of states (16 atoms, 150 k-points, 990-point k-mesh for the density of states): 27 s on 16 vCPUs (AMD EPYC)."]}}